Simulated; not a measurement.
{"formula": "TiRh6In5", "space_group": "Cmmm", "property": "electric field gradients and quadrupole couplings", "method": {"name": "r²SCAN", "program": "dft", "known_error": "In our tests on 74 crystals, 83 quadrupole couplings of various elements lay typically 10% from the measured ones, and within 25% four times in five, though small ones can be far off."}, "notes": ["The gradients are for atoms at rest. Vzz is the tensor's principal value of largest size. A coupling is the size of eQVzz/h, for the isotope's tabulated quadrupole moment Q (Stone, IAEA, INDC(NDS)-0833, 2021). A site's number counts its element's sites in the structure's order.", "Spin–orbit coupling is left out, which can move the gradients at and beside In. In our tests it moved some heavy elements' by next to nothing, and Bi's in Bi₂Se₃ by over half."], "caution": "Some of these results are doubtful; see the notes after them.", "values": {"sites": {"Ti": {"Vzz_1e21_V_per_m2": -0.29, "asymmetry": 0.94, "isotope": "49Ti", "quadrupole_coupling_size_MHz": 1.73, "highest_NQR_line_MHz": 0.335}, "Rh1": {"Vzz_1e21_V_per_m2": -2.97, "asymmetry": 0.08}, "Rh2": {"Vzz_1e21_V_per_m2": 3.45, "asymmetry": 0.22}, "In1": {"Vzz_1e21_V_per_m2": -5.32, "asymmetry": 0.86, "Vzz_axis": "along c", "isotope": "115In", "quadrupole_coupling_size_MHz": 99.4, "highest_NQR_line_MHz": 15.5}, "In2": {"Vzz_1e21_V_per_m2": 0.6, "asymmetry": 0.35, "Vzz_axis": "along b", "isotope": "115In", "quadrupole_coupling_size_MHz": 11.1, "highest_NQR_line_MHz": 1.84}, "In3": {"Vzz_1e21_V_per_m2": -2.91, "asymmetry": 0.75, "Vzz_axis": "along c", "isotope": "115In", "quadrupole_coupling_size_MHz": 54.4, "highest_NQR_line_MHz": 8.63}}}, "structure": {"cell": {"a": 4.371, "b": 13.137, "c": 6.751}, "sites": [["Ti", "2a", 0, 0, 0], ["Rh", "4l", 0, 0.5, 0.2396], ["Rh", "8n", 0, 0.1633, 0.2446], ["In", "2d", 0, 0, 0.5], ["In", "4i", 0, 0.3345, 0], ["In", "4j", 0, 0.3341, 0.5]], "relaxed_in": "r²SCAN", "starting_structure": "a calculated one from the Alexandria database"}, "ground_state": {"method": "r²SCAN", "program": "dft", "energy_above_hull_meV_per_atom": 0, "magnetic_order": "none"}, "notes_on_the_results": {"notes": ["By Löwdin's projections, In1's p orbital along the axis of Vzz holds 0.82 electrons, and the two across it 0.69 each on average; In2's p orbital along the axis of Vzz holds 0.75 electrons, and the two across it 0.74 each on average; In3's p orbital along the axis of Vzz holds 0.74 electrons, and the two across it 0.70 each on average. These counts move charge from anions to cations, so they compare only between sites with like neighbours, and to about 0.03 electron. In our tests an imbalance of under 0.2 electron followed the gradient poorly.", "At Ti, Rh1 and Rh2, a coarser mesh of k-points may change the gradient by up to a quarter, or by 0.04 × 10²¹ V/m² where it is small.", "Where the asymmetry is near 1, Vzz's sign and axis say little."]}, "run_times": {"this_property": ["r²SCAN single point with electric field gradients, 2 runs (12 atoms): 11 s (480 k-points) and 18 s (960 k-points) on 16 vCPUs (AMD EPYC).", "r²SCAN single point (12 atoms, 480 k-points): 15 s on 16 vCPUs (AMD EPYC).", "Together these used 12 vCPU-minutes."]}}